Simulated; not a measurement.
{"material": "amorphous SiO₂/largely crystalline HfO₂ with an oxide layer of 75% V and 25% Ta", "family": "dipole layers between amorphous silica and largely crystalline hafnia", "design": {"dopant": "Ta", "codopant": "V", "share": 75}, "added_cations_1e14_per_cm2": {"Ta": 1.81, "V": 5.44}, "method": "Learned potentials made this structure. NEP89 quenched the two films, and PET-MAD relaxed them, and then, with every mass set to 25 u, melted the middle of the stack at 5000 K, held it at 3200 K for 4.5 ps, cooled it to 1400 K in 9 ps and then to 100 K, and relaxed it. r²SCAN at 500 eV (PAW, Γ point, dipole correction) then relaxed it for up to 12 steps, towards 0.12 eV/Å. Atoms tagged 0 stayed where the potentials put them, and those tagged 2 moved as one body. The undoped stacks' and crystalline oxides' values were calculated beforehand in the DFT code, with the same PAW files. A threshold shift is the vacuum step of a blank, which is the same stack with a layer of HfO₂, less this stack's.", "check_against_measurements": "This method missed its check: for six elements, differences between mean shifts were 0.32 V off, where 0.25 was allowed and predicting no change gives 0.44. That supports a large change's direction, and not its size. The other quantities are unchecked. No measured shift was compared for V.", "limits": "There is no silicon channel, gate metal or fixed charge, and the layer was put at the interface by hand. The potentials have no explicit long-range electrostatics. PET-MAD's energies favour large dipoles more than r²SCAN's do, so it probably exaggerates differences between layers. The slab's free faces can set its gap. The melt's height is fixed by an assumed volume for each oxide, which the added thickness mostly repeats.", "note": "This is one small glass. Its step scatters from glass to glass by 0.6 to 1.2 V, depending on the layer, so only the mean of many is a prediction. A state's shares are as the DFT code divides it among the atoms, and another division would give other shares.", "zero_of_the_shifts": "The blank only adds HfO₂ to HfO₂, which should shift nothing, yet its vacuum step lies 0.26 ± 0.05 V from that of the stack with no layer, for an unknown cause. So the zero of these shifts is unsure by about that much, and those from the blank were mostly more negative than the measured ones.", "threshold_shift_of_all_cells_V": {"mean": -0.383, "standard_error": 0.068, "cells": 124, "mean_from_the_stack_with_no_layer": -0.123}, "r2SCAN": {"vacuum_step_hafnia_less_silica_eV": -1.639, "slab_gap_eV": 2.147, "highest_filled_state_shares": {"O": 0.95, "Si": 0.0, "Hf": 0.04, "V": 0.02, "Ta": 0.0}, "lowest_empty_state_shares": {"O": 0.24, "Si": 0.0, "Hf": 0.03, "V": 0.73, "Ta": 0.0}, "threshold_shift_V": -0.185, "largest_force_left_eV_per_angstrom": 0.193, "dopants": {"Ta": {"effective_coordination_number": 5.74, "oxygen_bond_angstrom": 1.978, "share_of_its_oxygens_on_Si": 0.0, "share_of_its_oxygens_on_Hf": 0.67}, "V": {"effective_coordination_number": 3.68, "oxygen_bond_angstrom": 1.71, "share_of_its_oxygens_on_Si": 0.09, "share_of_its_oxygens_on_Hf": 0.57}}, "Si_O_Si_bridges": 47, "oxygens_on_one_Si": 2, "O_O_bonds": 0}, "structure_from_the_learned_potentials": {"cell_angstrom": [10.5, 10.5, 30.0], "elements": "O Si O O O O O O Si Si O O O Si O O O Si O O Si O O O Si Si O Si Si Si Si O O O O O O Si Si O Si O Si O O O O O Si Si O O O Si O O O Si O O Si O Si O O Si Si O O O O O Hf O O O Hf O O O O O O O O O Hf O Hf O O O O O O O Hf O O O O O Hf O Hf O O O Hf O Hf Hf Hf O O O Hf O Hf Hf O O O Hf Hf O Hf O Hf O O Hf O O O Hf O Hf Hf Hf O Hf O O V O V O O Ta O Ta O O O V O O O O O V O O V O O O O O O V", "tags": "1100001100011111010100011011000110001000100101011100010010010101011010002121112222112222121221221112211112122222121211112112212221221111121221111111111111111111111111111111", "positions_angstrom": [[10.154, 4.096, 12.083], [0.72, 1.184, 9.275], [7.84, 9.416, 5.702], [8.157, 5.403, 7.491], [1.144, 0.239, 5.948], [3.814, 4.537, 5.689], [6.616, 8.718, 10.264], [6.86, 0.842, 9.679], [5.002, 1.686, 6.224], [2.759, 5.348, 6.652], [5.724, 2.92, 5.478], [8.955, 1.837, 12.181], [4.525, 10.274, 10.148], [4.25, 0.0, 11.769], [7.578, 5.092, 11.652], [5.943, 7.038, 12.204], [7.448, 3.324, 8.999], [9.199, 5.256, 11.4], [1.737, 1.59, 8.07], [1.555, 0.887, 19.182], [8.158, 5.497, 5.863], [0.932, 2.723, 5.75], [3.029, 6.828, 6.07], [9.328, 5.076, 9.791], [9.558, 8.322, 11.758], [9.995, 9.21, 8.754], [9.678, 8.556, 10.169], [10.367, 2.503, 11.75], [6.322, 9.556, 6.268], [4.019, 7.942, 6.686], [8.679, 4.283, 8.541], [5.438, 5.717, 9.99], [9.734, 6.699, 11.942], [1.177, 5.092, 6.55], [6.14, 9.698, 7.886], [0.122, 8.522, 5.706], [6.315, 4.25, 16.269], [4.744, 5.787, 8.548], [5.435, 4.437, 5.933], [9.903, 0.354, 8.804], [6.009, 5.564, 11.519], [5.652, 0.36, 5.607], [0.051, 3.935, 6.328], [5.061, 4.417, 12.218], [9.838, 3.474, 7.723], [5.298, 2.857, 10.235], [8.956, 8.503, 7.742], [1.436, 0.155, 10.317], [1.317, 10.457, 11.928], [6.269, 2.242, 9.11], [4.578, 7.365, 8.122], [5.369, 8.294, 5.854], [9.338, 4.465, 5.374], [6.532, 8.529, 11.884], [8.583, 6.984, 5.463], [2.973, 9.179, 6.595], [0.22, 2.449, 10.164], [1.333, 9.26, 6.552], [5.412, 1.902, 7.769], [0.934, 1.473, 12.482], [9.041, 8.372, 6.12], [2.813, 9.958, 12.339], [1.845, 1.586, 6.451], [8.085, 8.686, 12.374], [5.596, 4.886, 7.495], [5.168, 2.819, 11.848], [5.999, 9.973, 9.46], [3.397, 1.702, 6.041], [0.216, 9.316, 12.37], [3.217, 5.222, 8.234], [0.969, 8.95, 8.109], [6.674, 5.241, 5.234], [6.49, 7.777, 24.34], [9.416, 4.256, 19.153], [10.447, 6.038, 24.713], [6.515, 0.245, 18.713], [8.094, 9.453, 19.44], [9.327, 2.593, 21.099], [2.388, 9.535, 24.76], [5.193, 9.526, 24.709], [2.707, 4.279, 22.936], [10.488, 4.29, 22.75], [4.012, 9.432, 21.066], [2.318, 6.09, 17.502], [2.389, 6.029, 24.754], [7.963, 0.78, 22.949], [6.489, 0.778, 24.336], [7.635, 9.531, 24.766], [8.052, 2.595, 19.378], [10.494, 0.782, 22.753], [9.356, 9.506, 21.128], [10.439, 2.542, 24.704], [2.713, 0.78, 22.945], [4.5, 8.83, 18.632], [5.244, 7.772, 22.751], [7.966, 7.784, 22.955], [2.632, 9.591, 19.213], [3.938, 2.79, 21.063], [8.132, 2.652, 17.352], [5.236, 4.276, 22.744], [2.383, 2.534, 24.755], [6.894, 4.332, 19.164], [5.468, 0.524, 20.587], [9.388, 7.746, 19.292], [0.183, 4.193, 20.689], [10.496, 7.796, 22.76], [1.338, 9.61, 20.867], [7.96, 4.286, 22.943], [3.827, 6.029, 23.227], [7.63, 2.531, 24.755], [9.078, 6.034, 23.239], [1.239, 4.283, 24.333], [5.216, 10.163, 17.21], [5.242, 0.773, 22.748], [4.604, 6.146, 18.917], [5.192, 6.022, 24.705], [5.205, 7.668, 20.433], [9.103, 0.777, 19.334], [0.266, 7.912, 20.694], [8.147, 6.007, 19.337], [5.188, 2.53, 24.702], [3.946, 0.903, 19.307], [5.502, 9.67, 12.449], [1.245, 7.784, 24.343], [1.24, 0.783, 24.338], [4.102, 6.004, 21.197], [3.829, 9.53, 23.232], [7.635, 6.027, 24.764], [9.073, 2.535, 23.23], [9.69, 6.01, 21.058], [10.445, 9.542, 24.724], [3.824, 2.53, 23.225], [4.296, 10.214, 15.033], [6.379, 2.279, 12.767], [6.58, 9.288, 20.783], [10.467, 9.422, 16.536], [10.281, 3.634, 16.006], [6.485, 4.279, 24.332], [0.142, 0.775, 20.659], [9.082, 9.535, 23.244], [2.714, 7.782, 22.948], [5.312, 4.407, 20.466], [1.341, 2.496, 20.924], [1.994, 4.589, 19.781], [7.91, 2.192, 13.564], [1.484, 9.519, 15.148], [0.897, 2.41, 16.388], [8.557, 9.5, 17.408], [4.271, 3.561, 18.688], [2.73, 2.47, 19.51], [2.125, 7.425, 19.833], [8.222, 4.137, 16.302], [6.691, 6.247, 20.731], [8.271, 5.903, 17.135], [3.078, 10.371, 17.179], [4.917, 3.366, 16.924], [7.09, 7.715, 18.522], [1.753, 2.901, 17.773], [9.181, 7.934, 15.734], [7.967, 0.996, 14.602], [8.195, 3.711, 14.421], [7.805, 7.987, 16.786], [6.474, 2.304, 20.605], [6.42, 8.72, 16.152], [2.768, 0.11, 15.503], [0.042, 0.968, 16.672], [4.11, 1.607, 12.104], [5.192, 1.67, 16.77], [3.739, 3.783, 15.969], [2.115, 1.765, 15.238], [0.99, 8.981, 18.068], [2.853, 6.011, 18.982]]}, "structure_after_r2SCAN": {"cell_angstrom": [10.5, 10.5, 30.0], "elements": "O Si O O O O O O Si Si O O O Si O O O Si O O Si O O O Si Si O Si Si Si Si O O O O O O Si Si O Si O Si O O O O O Si Si O O O Si O O O Si O O Si O Si O O Si Si O O O O O Hf O O O Hf O O O O O O O O O Hf O Hf O O O O O O O Hf O O O O O Hf O Hf O O O Hf O Hf Hf Hf O O O Hf O Hf Hf O O O Hf Hf O Hf O Hf O O Hf O O O Hf O Hf Hf Hf O Hf O O V O V O O Ta O Ta O O O V O O O O O V O O V O O O O O O V", "tags": "1100001100011111010100011011000110001000100101011100010010010101011010002121112222112222121221221112211112122222121211112112212221221111121221111111111111111111111111111111", "positions_angstrom": [[9.99, 3.964, 12.114], [0.733, 1.169, 9.279], [7.84, 9.416, 5.702], [8.157, 5.403, 7.491], [1.144, 0.239, 5.948], [3.814, 4.537, 5.689], [6.65, 8.735, 10.263], [6.864, 0.855, 9.683], [5.002, 1.686, 6.224], [2.759, 5.348, 6.652], [5.724, 2.92, 5.478], [9.028, 1.498, 12.05], [4.542, 10.278, 10.148], [4.302, 0.009, 11.767], [7.554, 5.137, 11.655], [5.919, 7.068, 12.196], [7.448, 3.324, 8.999], [9.172, 5.215, 11.409], [1.737, 1.59, 8.07], [2.001, -0.46, 19.388], [8.158, 5.497, 5.863], [0.932, 2.723, 5.75], [3.029, 6.828, 6.07], [9.328, 5.048, 9.804], [9.611, 8.272, 11.748], [9.995, 9.21, 8.754], [9.716, 8.538, 10.167], [10.351, 2.405, 11.743], [6.322, 9.556, 6.268], [4.019, 7.942, 6.686], [8.679, 4.283, 8.541], [5.43, 5.725, 9.991], [9.784, 6.643, 11.929], [1.177, 5.092, 6.55], [6.14, 9.698, 7.886], [0.122, 8.522, 5.706], [6.769, 2.99, 16.517], [4.744, 5.787, 8.548], [5.435, 4.437, 5.933], [9.903, 0.354, 8.804], [5.987, 5.591, 11.521], [5.652, 0.36, 5.607], [0.051, 3.935, 6.328], [5.037, 4.439, 12.212], [9.838, 3.474, 7.723], [5.271, 2.869, 10.211], [8.956, 8.503, 7.742], [1.449, 0.136, 10.32], [1.36, 10.436, 11.933], [6.264, 2.249, 9.105], [4.578, 7.365, 8.122], [5.369, 8.294, 5.854], [9.338, 4.465, 5.374], [6.57, 8.529, 11.88], [8.583, 6.984, 5.463], [2.973, 9.179, 6.595], [0.254, 2.437, 10.171], [1.333, 9.26, 6.552], [5.412, 1.902, 7.769], [0.98, 1.45, 12.498], [9.041, 8.372, 6.12], [2.869, 9.956, 12.335], [1.845, 1.586, 6.451], [8.132, 8.623, 12.358], [5.596, 4.886, 7.495], [5.22, 2.852, 11.829], [6.016, 9.98, 9.458], [3.397, 1.702, 6.041], [0.283, 9.258, 12.375], [3.217, 5.222, 8.234], [0.969, 8.95, 8.109], [6.674, 5.241, 5.234], [6.93, 6.387, 24.531], [9.835, 2.855, 19.323], [10.886, 4.648, 24.905], [7.008, -1.003, 18.934], [8.542, 8.107, 19.649], [9.746, 1.209, 21.282], [2.828, 8.145, 24.952], [5.632, 8.136, 24.901], [3.146, 2.889, 23.128], [10.927, 2.9, 22.942], [4.432, 8.083, 21.254], [2.728, 4.672, 17.709], [2.828, 4.639, 24.946], [8.402, -0.61, 23.14], [6.928, -0.612, 24.528], [8.074, 8.141, 24.958], [8.461, 1.186, 19.512], [10.933, -0.609, 22.945], [9.793, 8.13, 21.323], [10.878, 1.152, 24.896], [3.152, -0.611, 23.137], [4.98, 7.592, 18.831], [5.683, 6.381, 22.943], [8.405, 6.394, 23.147], [3.07, 8.252, 19.381], [4.387, 1.355, 21.263], [8.549, 1.29, 17.495], [5.676, 2.886, 22.935], [2.822, 1.144, 24.947], [7.319, 2.962, 19.354], [5.868, -0.815, 20.773], [9.828, 6.392, 19.489], [0.583, 2.805, 20.877], [10.935, 6.405, 22.952], [1.766, 8.227, 21.023], [8.399, 2.895, 23.135], [4.266, 4.638, 23.418], [8.069, 1.141, 24.946], [9.517, 4.644, 23.431], [1.678, 2.893, 24.525], [5.636, 8.965, 17.441], [5.681, -0.617, 22.94], [5.006, 4.992, 19.026], [5.631, 4.632, 24.897], [5.628, 6.31, 20.605], [9.572, -0.594, 19.526], [0.713, 6.522, 20.886], [8.605, 4.639, 19.522], [5.627, 1.139, 24.894], [4.407, -0.408, 19.431], [5.558, 9.69, 12.441], [1.684, 6.394, 24.535], [1.679, -0.607, 24.53], [4.548, 4.575, 21.347], [4.268, 8.14, 23.424], [8.074, 4.637, 24.956], [9.512, 1.144, 23.422], [10.1, 4.622, 21.238], [10.884, 8.152, 24.916], [4.263, 1.14, 23.417], [4.746, 8.952, 15.201], [6.564, 2.459, 12.63], [6.998, 7.94, 20.946], [10.961, 8.024, 16.686], [10.695, 2.252, 16.181], [6.924, 2.888, 24.523], [0.585, -0.598, 20.861], [9.521, 8.144, 23.436], [3.153, 6.392, 23.14], [5.803, 2.984, 20.712], [1.771, 1.122, 21.144], [2.386, 3.178, 19.984], [7.944, 1.764, 13.422], [1.976, 8.15, 15.309], [1.341, 1.041, 16.544], [9.064, 8.184, 17.627], [4.66, 2.36, 18.941], [3.135, 1.147, 19.717], [2.544, 6.017, 20.027], [8.704, 2.851, 16.518], [7.12, 4.901, 20.884], [8.786, 4.555, 17.375], [3.504, 9.087, 17.338], [5.356, 2.157, 17.162], [7.548, 6.376, 18.668], [2.232, 1.504, 17.92], [9.592, 6.622, 15.905], [7.616, 0.412, 14.178], [8.626, 2.884, 14.594], [8.234, 6.753, 16.984], [6.906, 0.964, 20.818], [6.882, 7.564, 16.388], [3.209, -1.198, 15.653], [0.507, -0.42, 16.818], [4.23, 1.602, 12.16], [5.61, 0.462, 17.03], [4.185, 2.546, 16.186], [2.521, 0.454, 15.344], [1.482, 7.596, 18.213], [3.313, 4.617, 19.172]]}, "run_times": ["melt and quench of 2 cells with the learned potential PET-MAD, 64 runs (172 atoms): 4,335 to 5,712 s each on 4 vCPUs (AMD EPYC).", "r²SCAN relaxation, 128 runs (172 atoms): 114 to 1,247 s each on 16 vCPUs (AMD EPYC, Intel Xeon).", "HSE06 single point, 4 runs (172 atoms): 740 to 2,369 s each on 16 vCPUs (AMD EPYC, Intel Xeon)."]}